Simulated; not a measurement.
{"formula": "C", "space_group": "R-3m", "property": "band gap under pressure", "method": {"name": "r²SCAN+rVV10, from cells of slightly less and more volume with the shape and atoms relaxed, at 0 K", "program": "dft", "known_error": "In our tests of r²SCAN on nine mostly stiff crystals without moments, the gap's dE/d ln V was on average 1.0 eV from the measured one and its dE/dP 7 meV per GPa, though a soft crystal's error per GPa can be many times that."}, "notes": ["Its molecules, chains or layers are only weakly bound to one another, so the modulus, and any slope per GPa, is rough.", "The remaining notes are on the crystal's structure and ground state.", "The measured crystal that matches it was made under high pressure, and may be only metastable at normal pressure.", "A real form can lie above another if it is made at high pressure or temperature. DFT can also misrank two forms, as r²SCAN puts rutile above anatase, and hcp Co above bcc."], "caution": "Some of these results are doubtful; see the notes after them.", "structure": {"cell": {"a": 9.15, "c": 24.509}, "sites": [["C", "18h", 0.1074, 0.8926, 0.1431], ["C", "18h", 0.1435, 0.8565, 0.0932], ["C", "36i", 0.0018, 0.1563, 0.3727], ["C", "36i", 0.0165, 0.291, 0.5947], ["C", "36i", 0.0328, 0.2389, 0.822], ["C", "36i", 0.0583, 0.4521, 0.8974]], "relaxed_in": "r²SCAN+rVV10", "starting_structure": "a measured one from the Crystallography Open Database"}, "values": {"gap_slope_with_pressure_meV_per_GPa": -42.2, "gap_slope_with_log_volume_eV": 1.63, "least_direct_gap_slope_with_log_volume_eV": null, "hydrostatic_bulk_modulus_GPa": 38.6}, "measured": ["Measured on C (diamond, Fd-3m): bulk modulus 442 GPa.", "Measured on C (diamond, Fd-3m): bulk modulus 442 GPa (ultrasonic measurement).", "Measured on C (diamond, Fd-3m): bulk modulus 435 GPa.", "Measured on C (diamond, Fd-3m): pressure slope of the gap 5 meV/GPa (indirect gap).", "Measured on C (diamond, Fd-3m): pressure slope of the gap 5 meV/GPa (single crystal, indirect gap, natural diamond)."], "ground_state": {"method": "r²SCAN+rVV10", "program": "dft", "energy_above_hull_meV_per_atom": 436, "band_gap_eV": 0.8, "magnetic_order": "none"}, "notes_on_the_results": {"notes": ["With 2% less and more volume (steps of 0.02 in ln V), and the shape and atoms relaxed, the pressure changes by +0.92 and −0.62 GPa, which is a bulk modulus of 38.6 GPa. Each 1% of volume changes a by 0.08% and c by 0.84%.", "The r²SCAN+rVV10 gap changes by −34 meV when squeezed and by +31 meV when stretched, so dE/d ln V is 1.63 eV and dE/dP is −42.2 meV per GPa.", "The least direct gap changes by −86 meV when squeezed and by +76 meV when stretched. Those make no single slope. The squeezed side alone gives a dE/d ln V of 4.30 eV and the stretched side 3.81, and neither counts as a result.", "The remaining notes are on the crystal's structure and ground state.", "Another structure of this formula, a measured one (COD 1200018) in space group R-3m too but with its atoms arranged differently, lies 436 meV per atom below the crystal.", "At its size, the gap in r²SCAN+rVV10 is typically 20 to 40% too narrow, by our tests, and can be under half the real one."]}, "run_times": {"this_property": ["r²SCAN+rVV10 relaxation in a fixed cell, 5 runs (60 atoms, 4×4×4 k-mesh): from 16 s (1 step) to 32 s (7 steps) on 16 vCPUs, summing to 1.9 min.", "r²SCAN+rVV10 single point with band energies, 3 runs (60 atoms, 50 k-points, bands at 24 k-points): 10 to 26 s each on 16 vCPUs, summing to 54 s.", "Together these used 46 vCPU-minutes."]}}